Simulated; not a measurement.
{"formula": "BaFeSi4O10", "space_group": "P4/ncc", "property": "the elastic constants, and the bulk, shear and Young's moduli", "method": {"name": "small strains, starting from the crystal as relaxed in LDA", "program": "our DFT code", "run_in": "LDA", "as_run": ["Our DFT code strained the relaxed crystal, in LDA."], "by_quantity": ["bulk modulus: LDA, Hill's mean"], "in_general": "The cell is strained slightly along each independent direction, its atoms are relaxed, and the elastic constants are read from the stresses, in the ground state's own method and magnetic order. The moduli are Hill's means for a dense polycrystal at 0 K. They say how a perfect crystal gives at first, and nothing of when it yields or breaks. Our DFT code, VASP or ABINIT gives the forces and stresses, and our own scripts fit the constants to them. Outside our DFT code they also relax the atoms, and they correct VASP's stress for its cutoff."}, "notes": ["Our DFT code strained the relaxed crystal, in LDA."], "values": {"bulk_modulus_in_GPa": 94, "shear_modulus_in_GPa": 27, "Young's_modulus_in_GPa": 74}, "structure": {"origin_choice": 2, "cell": {"a": 7.439, "c": 15.982}, "sites": [["Ba", "4b", 0.75, 0.25, 0], ["Fe", "4c", 0.25, 0.25, 0.0882], ["Si", "16g", 0.0145, 0.0659, 0.3468], ["O", "8f", 0.5304, 0.4696, 0.25], ["O", "16g", 0.0001, 0.2189, 0.8653], ["O", "16g", 0.0245, 0.1203, 0.0887]], "relaxed_in": "LDA", "starting_structure": "a measured one from the Crystallography Open Database"}, "notes_on_the_results": {"notes": ["Elastic constants in GPa (atoms relaxed under strains of about 1%, x along a and y in the plane of a and b): C₁₁ = 156, C₁₂ = 104, C₁₃ = 69.3, C₃₃ = 98.5, C₄₄ = 20.6, C₆₆ = 44.6.", "A polycrystal, by Hill's mean: bulk modulus 94.3 GPa, shear modulus 27.0 GPa, Young's modulus 73.9 GPa, Poisson's ratio 0.37."]}, "run_times": {"this_calculation": ["Our DFT code, LDA relaxation in a fixed cell for the elastic constants, 5 runs (64 atoms, 64 k-points, spin-polarised): from 55 s (2 steps) to 5.6 min (8 steps) on 16 vCPUs (AMD EPYC), summing to 16 min.", "Our DFT code, LDA single point for the elastic constants (64 atoms, 64 k-points, spin-polarised): 28 s on 16 vCPUs (AMD EPYC).", "Together these used 4.4 vCPU-hours."]}}